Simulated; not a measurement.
{"formula": "Sc5HfAl2", "space_group": "Pbam", "property": "a calculation that gave no result", "of": {"calculation": "a calculation of field gradients", "settings": {"element": "Al", "spin_orbit": false}}, "method": {"name": "a calculation of field gradients, for the crystal as relaxed in r²SCAN", "program": "dft"}, "caution": "The crystal's structure or ground state is in some doubt; see the notes after the results.", "structure": {"cell": {"a": 6.26, "b": 12.513, "c": 4.397}, "sites": [["Sc", "2a", 0, 0, 0], ["Sc", "4g", 0.008, 0.2507, 0], ["Sc", "4h", 0.2503, 0.377, 0.5], ["Hf", "2c", 0, 0.5, 0], ["Al", "4h", 0.2428, 0.6233, 0.5]], "relaxed_in": "r²SCAN", "starting_structure": "a calculated one from the Alexandria database"}, "ground_state": {"method": "r²SCAN", "program": "dft", "energy_above_hull_meV_per_atom": 58, "magnetic_order": "ferromagnetic", "kind_of_order_is_decided_in_this_method": false}, "notes_on_the_results": {"notes": ["The electrons settled in another state when they were calculated again.", "The remaining notes are on the crystal's structure and ground state.", "The magnetic order is undecided, since the lowest states are too close to rank with confidence. DFT often gives a metal weak moments that the real one lacks, so this one's may not be real."]}, "run_times": {"this_calculation": ["r²SCAN single point with electric field gradients, with its SCF unconverged (16 atoms, 560 k-points, spin-polarised): 7.5 min on 16 vCPUs (AMD EPYC).", "r²SCAN single point with electric field gradients, 2 runs (16 atoms, 252 k-points, spin-polarised): 2.1 to 2.5 min each on 16 vCPUs (AMD EPYC).", "Together these used 3.2 vCPU-hours."]}}